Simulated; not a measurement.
{"formula": "TiPt8Zn2", "space_group": "C2/m", "property": "plasma frequency and Fermi velocity", "method": {"name": "r²SCAN", "program": "The DFT code and BoltzTraP2 26.3.1", "known_error": "In our tests on 28 metals, its plasma frequencies missed the measured ones by 13% in the median and were mostly too high, most of all in the magnets Fe and FeSn, at 1.7 and 2.6 times the measured."}, "notes": ["BoltzTraP2 interpolated the bands from 7352 irreducible k-points. The sums over the Fermi surface are at 300 K, without spin–orbit coupling. The plasma frequency is Drude's, unscreened. All electrons are taken to have one mean free path λ, which isn't calculated. Correlations that make electrons heavier are left out."], "structure": {"cell": {"a": 13.957, "b": 3.961, "c": 6.219, "beta": 107.22}, "sites": [["Ti", "2a", 0, 0, 0], ["Pt", "4i", 0.0963, 0, 0.4514], ["Pt", "4i", 0.1809, 0, 0.9245], ["Pt", "4i", 0.3635, 0, 0.8149], ["Pt", "4i", 0.4535, 0, 0.2751], ["Zn", "4i", 0.276, 0, 0.3605]], "relaxed_in": "r²SCAN", "starting_structure": "a calculated one from the Alexandria database"}, "values": {"plasma_frequency_eV": 3.02, "rms_fermi_velocity_1e5_m_per_s": 2.35, "resistivity_times_mean_free_path_1e-16_ohm_m2": 14.8, "lowest_plasma_frequency_eV": 2.92, "highest_plasma_frequency_eV": 3.14, "resistivity_times_mean_free_path_along_best_axis_1e-16_ohm_m2": 13.8, "resistivity_times_mean_free_path_along_worst_axis_1e-16_ohm_m2": 16.7}, "ground_state": {"method": "r²SCAN", "program": "dft", "energy_above_hull_meV_per_atom": 97, "magnetic_order": "none"}, "notes_on_the_results": {"notes": ["The plasma frequency is 3.14 eV at 3° from [10−1], 2.98 along b and 2.92 at 24° from the normal to the ab plane, with a root mean square of 3.02. On their own k-mesh, these sums have 0.94 states per eV and atom at the Fermi level.", "The resistivity times λ is 13.8 × 10⁻¹⁶ Ω m² along b, 14.2 at 7° from [10−1] and 16.7 at 27° from the normal to the ab plane, with a harmonic mean of 14.8."]}, "run_times": {"this_property": ["r²SCAN single point with band energies, 17 runs (11 atoms, 336 k-points): from 20 s (bands at 128 k-points) to 53 s (bands at 1,050 k-points) on 16 vCPUs (Intel Xeon), summing to 11 min.", "BoltzTraP2, band interpolation and Boltzmann transport, 4 runs (11 atoms): from 4 s (7 bands, 128 irreducible k-points) to 44 s (8 bands, 2,740 irreducible k-points) on 4 vCPUs (AMD EPYC), summing to 57 s.", "BoltzTraP2, band interpolation and Boltzmann transport (11 atoms, 8 bands, 7,352 irreducible k-points): 2.2 min on 32 vCPUs (AMD EPYC).", "Together these used 4.3 vCPU-hours."]}}